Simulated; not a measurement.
{"formula": "LaW8O24", "space_group": "I4/mmm", "property": "relaxed structure and formation energy", "method": {"name": "r²SCAN+U (U = 3 eV on W)", "program": "dft", "known_error": "On oxides and halides with a U in our tests, it missed measured formation enthalpies by 0.03 eV per atom and volumes by 1% on average. Its competing phases and elements may have used any of our builds. Put on one zero, their energies agreed within 0.13 meV per atom in nine of ten, but about one magnetic run in fifty ended in another state."}, "notes": ["A learned potential took the relaxation's first steps, and DFT finished it. No distortion of lower symmetry was looked for, except any that an order of spins or orbitals brings, so the crystal may be unstable against one.", "The values with spin–orbit coupling rest on a further run, with no atom moved and the spins started along c. All the others leave it out.", "The hull is built from a list of measured and predicted phases of these elements, in the same method. Most of those were relaxed by a learned potential and then loosely by DFT, which in a few left the potential's cell as it was.", "The energies of the metals with a U, and of O₂, F₂ and Cl₂, each have a shift that is fitted to measured formation enthalpies.", "The states at the Fermi level are averaged over about 0.1 eV.", "A label such as O1 counts that element's sites, in the structure's order.", "The formation energy is relative to double hcp La, W's fitted energy and O₂'s fitted energy.", "The formation energy isn't corrected for spin–orbit coupling.", "r²SCAN+U can choose the wrong magnetic order, or give one to a crystal that really has none."], "caution": "Some of these results are doubtful; see the notes after them.", "values": {"formation_energy_eV_per_atom": -2.333, "energy_above_hull_meV_per_atom": 10, "band_gap_eV": 0.0, "states_at_fermi_level_per_eV_per_atom": 0.13, "unenhanced_sommerfeld_coefficient_mJ_per_K2_per_mol_of_atoms": 0.32, "density_g_per_cm3": 7.39, "volume_Å3_per_atom": 13.58, "magnetic_order": "antiferromagnetic", "kind_of_order_is_decided_in_this_method": false, "net_moment_μB_per_formula_unit": 0.0, "band_gap_with_spin_orbit_eV": 0.0, "states_at_fermi_level_with_spin_orbit_per_eV_per_atom": 0.14, "dimensions_of_bonding": 3, "is_polar": false, "nearest_neighbours_Å": {"W–O": 1.89, "La–O": 2.63}, "neighbours": {"La": "12 O (4 at 2.63 and 8 at 2.65 Å) [LaO₁₂ cuboctahedron]", "W": "6 O (3 at 1.89 and 3 at 1.94 Å) [WO₆ octahedron]", "O1": "2 W at 1.89 Å (180° apart)", "O2": "2 W at 1.94 Å (173° apart) and 1 La at 2.63 Å", "O3": "2 W at 1.94 Å (174° apart) and 1 La at 2.65 Å", "O4": "2 W at 1.89 Å (178° apart)"}, "shortest_distances_of_other_pairs_Å": {"La–W": 3.36, "W–W": 3.77}, "lowest_mixture_of_other_formulas": [{"formula": "W17O47", "space_group": "P2/m", "share_of_atoms": 0.727, "formation_energy_eV_per_atom": -2.182, "structure_is_from": "the Materials Project"}, {"formula": "La2W2O9", "space_group": "P-1", "share_of_atoms": 0.197, "formation_energy_eV_per_atom": -2.993, "structure_is_from": "the Materials Project"}, {"formula": "WO3", "space_group": "Pbcn", "share_of_atoms": 0.076, "formation_energy_eV_per_atom": -2.2, "structure_is_from": "the Materials Project"}], "energy_above_that_mixture_meV_per_atom": 10}, "structure": {"cell": {"a": 7.653, "c": 15.305}, "sites": [["La", "2a", 0, 0, 0], ["W", "16m", 0.2464, 0.2464, 0.3732], ["O", "8f", 0.25, 0.25, 0.25], ["O", "8h", 0.2433, 0.2433, 0], ["O", "16n", 0, 0.2445, 0.1225], ["O", "16n", 0, 0.2493, 0.375]], "relaxed_in": "r²SCAN+U (U = 3 eV on W)", "before_relaxation": {"source": "a guess, made by putting other elements into another crystal's structure, and relaxing or resizing it with learned potentials", "space_group": "I-4", "cell": {"a": 7.626, "c": 15.419}, "sites": [["La", "2a", 0, 0, 0], ["W", "8g", 0.2369, 0.2399, 0.3822], ["W", "8g", 0.2444, 0.7522, 0.8636], ["O", "8g", 0.001, 0.2549, 0.8778], ["O", "8g", 0.0006, 0.7654, 0.1222], ["O", "8g", 0.002, 0.2389, 0.6249], ["O", "8g", 0.0029, 0.7401, 0.3749], ["O", "8g", 0.2431, 0.7558, 0.999], ["O", "8g", 0.2478, 0.7513, 0.7473]]}}, "notes_on_the_results": {"notes": ["The crystal's relaxation began in space group I-4 with 33 atoms in the primitive cell, and ended within 0.03 Å of the higher symmetry of space group I4/mmm.", "Through its 12 O, La shares faces with 8 W. Through its 6 O, W shares a face with 1 La, and corners with 6 W (W–O–W 173 to 180°).", "Another structure of this formula, one built by analogy with a form of NaW₈O₂₄, in space group I-42m, is level with the crystal, and has nearly the same volume.", "The magnetic order is undecided, since the lowest states are too close to rank with confidence.", "Occupations of the d shells' natural orbitals, out of 1 for each spin, with U = 3 eV on W: W, majority 0.40, 0.39, 0.38, 0.37 × 2 and minority 0.37 × 2, 0.33 × 2, 0.32.", "Its Fermi level lies about 0.8 eV above a gap of about 1.3 eV, with 6 electrons between them for every 66 atoms.", "The crystal comes out as a metal with its U, which suits insulators: a U favours moments, and an order of charges or orbitals that would open a gap can be missed."]}, "run_times": {"relaxation_and_ground_state": ["The learned potential PET-MAD, first guess at the structure, which DFT may not use (33 atoms): 16 s on 4 vCPUs (Intel Xeon).", "r²SCAN+U single point, 9 runs (spin-polarised): from 13 s (33 atoms, 3×3×3 k-mesh) to 59 s (33 atoms, 75 k-points, light settings) on 16 vCPUs, summing to 5.2 min.", "r²SCAN+U single point, 2 runs (33 atoms, light settings): 26 s (64 k-points) and 31 s (75 k-points) on 4 vCPUs.", "r²SCAN+U relaxation, 7 runs: from 1.8 min (33 atoms, 432 k-points, 4 steps) to 7.4 min (33 atoms, 5×5×5 k-mesh, spin-polarised, 16 steps) on 16 vCPUs, summing to 29 min.", "r²SCAN+U single point with band energies (66 atoms, 216 k-points, bands at 45 k-points, spin-polarised): 5.0 min on 16 vCPUs (Intel Xeon).", "r²SCAN+U single point with density of states (66 atoms, 32 k-points, 256-point k-mesh for the density of states, spin-polarised): 96 s on 16 vCPUs (AMD EPYC).", "r²SCAN+U+SOC single point with density of states (66 atoms, 32 k-points, 256-point k-mesh for the density of states): 7.5 min on 16 vCPUs (Intel Xeon).", "Together these used 13 vCPU-hours."]}}